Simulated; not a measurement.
{"material": "amorphous Tb₀.₆Si₀.₄O₁.₇ on 4H-SiC", "family": "amorphous insulators on GaN and silicon carbide", "design": {"channel": "4H-SiC", "host": "Tb", "guest": "Si", "share": 0.4, "nitrogen": 0}, "what": "one periodic stack of amorphous Tb₀.₆Si₀.₄O₁.₇ and 4H-SiC(0001), with two interfaces", "formula": "Tb22C120H24O75Si135", "method": "Quenched from the melt with the learned potential PET-MAD, and partly relaxed in r²SCAN (our DFT code) with the channel's inner planes held. The barriers use this stack's line-up, HSE06 edges for the channel, and dielectric-dependent PBE0 edges for the vibrating glass. The channel is two mirrored halves, whose backs are capped with hydrogen and face each other across a gap.", "check_against_measurements": {"summary": "Barriers for holes were compared with 18 photoemission values from three groups, mostly of simple oxides on GaN. A change of insulator within one group's values was 0.63 eV off, against 1.03 eV for predicting no change, but among the metal oxides alone it was hardly better than predicting no change. Barriers for electrons failed the same check (1.6 eV off, no better than no change), and oxynitrides, the interface's own dipole and the other properties are unchecked.", "properties": {"barrier for holes": {"bar": "missed, with an error in a change of 0.63 eV, where 0.5 was allowed and predicting no change gives 1.03", "least_change_taken_as_resolved": "0.65 eV"}}, "failed": {"barrier for electrons": "an error in a change of 1.63 eV, against a bar of 0.50 and 1.60 for predicting no change"}}, "known_limit": "Against 12 measured cases on GaN and SiC, ten of this method's conduction edges were within about 0.8 eV, as often high as low. MgO's was about 3 eV too low, and that of an oxide of Al and Ti 1.5 eV too high. So a change in the barrier for electrons between insulators was no better than predicting none. Where our DFT code holds a lanthanide's 4f shell in the core, it uses pslibrary's PAW files with an added f projector. That projector was set by agreement with VASP, so a repeat in VASP isn't wholly independent.", "caveats": ["The learned potential treated Tb as Y. DFT has Tb with its 4f shell in the core, so the edges leave out any 4f levels.", "By our own rule, a cell is partly crystallised if its cations' strongest Bragg peak is over half a perfect crystal's. Glassy ones have 0.15 to 0.4 of it, and some lie between.", "The hybrid's gaps of these glasses can miss those of real films by about 2 eV either way. Silica's is 9.9 eV against a measured 8.9 (Afanas'ev and Stesmans, 2000), and MgO's barriers on GaN are 2.3 eV for holes and 0.1 for electrons, against a measured 1.2 and 2.8 (Supardan and colleagues, 2019)."], "quench_ps": 13.8, "partly_crystallised": false, "strongest_bragg_peak_of_the_cations": 0.326, "barriers_ev": {"electrons": 1.469, "holes": 2.012}, "r2scan_gap_at_one_k_point_ev": 2.631, "largest_force_left_ev_angstrom": 0.028, "structure_from_learned_potential": {"lattice_angstrom": [[9.228, 5.328, 0.0], [-9.228, 5.328, 0.0], [0.0, 0.0, 45.962]], "sites_fractional": [["Si", 0.9972, 0.4994, 0.5937], ["Si", 0.1613, 0.8333, 0.5984], ["Si", 0.0003, 0.9985, 0.5955], ["Si", 0.1654, 0.3332, 0.5929], ["Si", 0.329, 0.6636, 0.5959], ["Si", 0.3312, 0.1681, 0.5983], ["Si", 0.5027, 0.5029, 0.5975], ["Si", 0.6725, 0.8423, 0.5966], ["Si", 0.4942, 0.9934, 0.5981], ["Si", 0.6606, 0.3256, 0.5962], ["Si", 0.8317, 0.6609, 0.5976], ["Si", 0.8321, 0.1668, 0.5951], ["C", 0.1656, 0.6679, 0.5827], ["C", 0.3308, 0.0001, 0.584], ["C", 0.1666, 0.1669, 0.5823], ["C", 0.3348, 0.5007, 0.5824], ["C", 0.4982, 0.8294, 0.5837], ["C", 0.4975, 0.3342, 0.5834], ["C", 0.6683, 0.6701, 0.5842], ["C", 0.8355, 0.0028, 0.5817], ["C", 0.6621, 0.16, 0.5827], ["C", 0.8293, 0.4954, 0.5824], ["C", 0.9962, 0.8293, 0.5827], ["C", 0.9979, 0.3329, 0.5813], ["Si", 0.1668, 0.6678, 0.5414], ["Si", 0.3329, 0.0003, 0.5424], ["Si", 0.167, 0.1663, 0.5412], ["Si", 0.3344, 0.5005, 0.5412], ["Si", 0.4996, 0.8326, 0.5418], ["Si", 0.4992, 0.3333, 0.542], ["Si", 0.6672, 0.6676, 0.5422], ["Si", 0.8334, 0.0002, 0.541], ["Si", 0.6652, 0.165, 0.5417], ["Si", 0.8325, 0.4995, 0.5414], ["Si", 0.9993, 0.8323, 0.5418], ["Si", 0.999, 0.3328, 0.5405], ["C", 0.1667, 0.5, 0.5279], ["C", 0.3333, 0.8333, 0.5279], ["C", 0.1667, 1.0, 0.5279], ["C", 0.3333, 0.3333, 0.5279], ["C", 0.5, 0.6667, 0.5279], ["C", 0.5, 0.1667, 0.5279], ["C", 0.6667, 0.5, 0.5279], ["C", 0.8333, 0.8333, 0.5279], ["C", 0.6667, 1.0, 0.5279], ["C", 0.8333, 0.3333, 0.5279], ["C", 0.0, 0.6667, 0.5279], ["C", 0.0, 0.1667, 0.5279], ["Si", 0.1667, 0.5, 0.4867], ["Si", 0.3333, 0.8333, 0.4867], ["Si", 0.1667, 1.0, 0.4867], ["Si", 0.3333, 0.3333, 0.4867], ["Si", 0.5, 0.6667, 0.4867], ["Si", 0.5, 0.1667, 0.4867], ["Si", 0.6667, 0.5, 0.4867], ["Si", 0.8333, 0.8333, 0.4867], ["Si", 0.6667, 1.0, 0.4867], ["Si", 0.8333, 0.3333, 0.4867], ["Si", 0.0, 0.6667, 0.4867], ["Si", 0.0, 0.1667, 0.4867], ["C", 0.1667, 0.6667, 0.473], ["C", 0.3333, 0.0, 0.473], ["C", 0.1667, 0.1667, 0.473], ["C", 0.3333, 0.5, 0.473], ["C", 0.5, 0.8333, 0.473], ["C", 0.5, 0.3333, 0.473], ["C", 0.6667, 0.6667, 0.473], ["C", 0.8333, 0.0, 0.473], ["C", 0.6667, 0.1667, 0.473], ["C", 0.8333, 0.5, 0.473], ["C", 0.0, 0.8333, 0.473], ["C", 0.0, 0.3333, 0.473], ["Si", 0.1667, 0.6667, 0.4319], ["Si", 0.3333, 0.0, 0.4319], ["Si", 0.1667, 0.1667, 0.4319], ["Si", 0.3333, 0.5, 0.4319], ["Si", 0.5, 0.8333, 0.4319], ["Si", 0.5, 0.3333, 0.4319], ["Si", 0.6667, 0.6667, 0.4319], ["Si", 0.8333, 0.0, 0.4319], ["Si", 0.6667, 0.1667, 0.4319], ["Si", 0.8333, 0.5, 0.4319], ["Si", 0.0, 0.8333, 0.4319], ["Si", 0.0, 0.3333, 0.4319], ["C", 1.0, 0.5, 0.4183], ["C", 0.1667, 0.8333, 0.4183], ["C", 0.0, 0.0, 0.4183], ["C", 0.1667, 0.3333, 0.4183], ["C", 0.3333, 0.6667, 0.4183], ["C", 0.3333, 0.1667, 0.4183], ["C", 0.5, 0.5, 0.4183], ["C", 0.6667, 0.8333, 0.4183], ["C", 0.5, 1.0, 0.4183], ["C", 0.6667, 0.3333, 0.4183], ["C", 0.8333, 0.6667, 0.4183], ["C", 0.8333, 0.1667, 0.4183], ["Si", 1.0, 0.5, 0.3771], ["Si", 0.1667, 0.8333, 0.3771], ["Si", 0.0, 0.0, 0.3771], ["Si", 0.1667, 0.3333, 0.3771], ["Si", 0.3333, 0.6667, 0.3771], ["Si", 0.3333, 0.1667, 0.3771], ["Si", 0.5, 0.5, 0.3771], ["Si", 0.6667, 0.8333, 0.3771], ["Si", 0.5, 1.0, 0.3771], ["Si", 0.6667, 0.3333, 0.3771], ["Si", 0.8333, 0.6667, 0.3771], ["Si", 0.8333, 0.1667, 0.3771], ["C", 0.1667, 0.6667, 0.3634], ["C", 0.3333, 0.0, 0.3634], ["C", 0.1667, 0.1667, 0.3634], ["C", 0.3333, 0.5, 0.3634], ["C", 0.5, 0.8333, 0.3634], ["C", 0.5, 0.3333, 0.3634], ["C", 0.6667, 0.6667, 0.3634], ["C", 0.8333, 0.0, 0.3634], ["C", 0.6667, 0.1667, 0.3634], ["C", 0.8333, 0.5, 0.3634], ["C", 0.0, 0.8333, 0.3634], ["C", 0.0, 0.3333, 0.3634], ["H", 0.1667, 0.6667, 0.3401], ["H", 0.3333, 0.0, 0.3401], ["H", 0.1667, 0.1667, 0.3401], ["H", 0.3333, 0.5, 0.3401], ["H", 0.5, 0.8333, 0.3401], ["H", 0.5, 0.3333, 0.3401], ["H", 0.6667, 0.6667, 0.3401], ["H", 0.8333, 0.0, 0.3401], ["H", 0.6667, 0.1667, 0.3401], ["H", 0.8333, 0.5, 0.3401], ["H", 0.0, 0.8333, 0.3401], ["H", 0.0, 0.3333, 0.3401], ["Si", 0.0027, 0.5024, 0.9995], ["Si", 0.1661, 0.833, 0.9998], ["Si", 0.0112, 0.0048, 0.9992], ["Si", 0.1677, 0.3361, 0.0025], ["Si", 0.3336, 0.6692, 0.9991], ["Si", 0.3374, 0.1759, 0.9995], ["Si", 0.4998, 0.5038, 0.0015], ["Si", 0.6672, 0.837, 0.0019], ["Si", 0.5021, 0.0036, 0.001], ["Si", 0.6726, 0.3375, 0.9981], ["Si", 0.835, 0.6723, 0.0012], ["Si", 0.8326, 0.1674, 0.0002], ["C", 0.1684, 0.6679, 0.0137], ["C", 0.3345, 0.0051, 0.0121], ["C", 0.1704, 0.17, 0.0146], ["C", 0.3342, 0.5042, 0.0147], ["C", 0.4997, 0.8353, 0.0143], ["C", 0.505, 0.3381, 0.0132], ["C", 0.666, 0.6696, 0.014], ["C", 0.8393, 0.0029, 0.0126], ["C", 0.6689, 0.1699, 0.014], ["C", 0.8362, 0.5043, 0.0131], ["C", 0.0024, 0.837, 0.0141], ["C", 0.9983, 0.333, 0.0134], ["Si", 0.1669, 0.6667, 0.0546], ["Si", 0.3335, 0.0012, 0.0543], ["Si", 0.1673, 0.1667, 0.0552], ["Si", 0.3335, 0.5011, 0.0553], ["Si", 0.4993, 0.8333, 0.0551], ["Si", 0.501, 0.3339, 0.0546], ["Si", 0.6661, 0.6669, 0.0552], ["Si", 0.8349, 0.0009, 0.0546], ["Si", 0.6672, 0.1675, 0.0548], ["Si", 0.8339, 0.5007, 0.0544], ["Si", 0.0006, 0.8341, 0.0549], ["Si", 0.9991, 0.3331, 0.0548], ["C", 0.1667, 0.5, 0.0684], ["C", 0.3333, 0.8333, 0.0684], ["C", 0.1667, 1.0, 0.0684], ["C", 0.3333, 0.3333, 0.0684], ["C", 0.5, 0.6667, 0.0684], ["C", 0.5, 0.1667, 0.0684], ["C", 0.6667, 0.5, 0.0684], ["C", 0.8333, 0.8333, 0.0684], ["C", 0.6667, 1.0, 0.0684], ["C", 0.8333, 0.3333, 0.0684], ["C", 0.0, 0.6667, 0.0684], ["C", 0.0, 0.1667, 0.0684], ["Si", 0.1667, 0.5, 0.1096], ["Si", 0.3333, 0.8333, 0.1096], ["Si", 0.1667, 1.0, 0.1096], ["Si", 0.3333, 0.3333, 0.1096], ["Si", 0.5, 0.6667, 0.1096], ["Si", 0.5, 0.1667, 0.1096], ["Si", 0.6667, 0.5, 0.1096], ["Si", 0.8333, 0.8333, 0.1096], ["Si", 0.6667, 1.0, 0.1096], ["Si", 0.8333, 0.3333, 0.1096], ["Si", 0.0, 0.6667, 0.1096], ["Si", 0.0, 0.1667, 0.1096], ["C", 0.1667, 0.6667, 0.1233], ["C", 0.3333, 0.0, 0.1233], ["C", 0.1667, 0.1667, 0.1233], ["C", 0.3333, 0.5, 0.1233], ["C", 0.5, 0.8333, 0.1233], ["C", 0.5, 0.3333, 0.1233], ["C", 0.6667, 0.6667, 0.1233], ["C", 0.8333, 0.0, 0.1233], ["C", 0.6667, 0.1667, 0.1233], ["C", 0.8333, 0.5, 0.1233], ["C", 0.0, 0.8333, 0.1233], ["C", 0.0, 0.3333, 0.1233], ["Si", 0.1667, 0.6667, 0.1644], ["Si", 0.3333, 0.0, 0.1644], ["Si", 0.1667, 0.1667, 0.1644], ["Si", 0.3333, 0.5, 0.1644], ["Si", 0.5, 0.8333, 0.1644], ["Si", 0.5, 0.3333, 0.1644], ["Si", 0.6667, 0.6667, 0.1644], ["Si", 0.8333, 0.0, 0.1644], ["Si", 0.6667, 0.1667, 0.1644], ["Si", 0.8333, 0.5, 0.1644], ["Si", 0.0, 0.8333, 0.1644], ["Si", 0.0, 0.3333, 0.1644], ["C", 1.0, 0.5, 0.1779], ["C", 0.1667, 0.8333, 0.1779], ["C", 0.0, 0.0, 0.1779], ["C", 0.1667, 0.3333, 0.1779], ["C", 0.3333, 0.6667, 0.1779], ["C", 0.3333, 0.1667, 0.1779], ["C", 0.5, 0.5, 0.1779], ["C", 0.6667, 0.8333, 0.1779], ["C", 0.5, 1.0, 0.1779], ["C", 0.6667, 0.3333, 0.1779], ["C", 0.8333, 0.6667, 0.1779], ["C", 0.8333, 0.1667, 0.1779], ["Si", 1.0, 0.5, 0.2191], ["Si", 0.1667, 0.8333, 0.2191], ["Si", 0.0, 0.0, 0.2191], ["Si", 0.1667, 0.3333, 0.2191], ["Si", 0.3333, 0.6667, 0.2191], ["Si", 0.3333, 0.1667, 0.2191], ["Si", 0.5, 0.5, 0.2191], ["Si", 0.6667, 0.8333, 0.2191], ["Si", 0.5, 1.0, 0.2191], ["Si", 0.6667, 0.3333, 0.2191], ["Si", 0.8333, 0.6667, 0.2191], ["Si", 0.8333, 0.1667, 0.2191], ["C", 0.1667, 0.6667, 0.2328], ["C", 0.3333, 0.0, 0.2328], ["C", 0.1667, 0.1667, 0.2328], ["C", 0.3333, 0.5, 0.2328], ["C", 0.5, 0.8333, 0.2328], ["C", 0.5, 0.3333, 0.2328], ["C", 0.6667, 0.6667, 0.2328], ["C", 0.8333, 0.0, 0.2328], ["C", 0.6667, 0.1667, 0.2328], ["C", 0.8333, 0.5, 0.2328], ["C", 0.0, 0.8333, 0.2328], ["C", 0.0, 0.3333, 0.2328], ["H", 0.1667, 0.6667, 0.2561], ["H", 0.3333, 0.0, 0.2561], ["H", 0.1667, 0.1667, 0.2561], ["H", 0.3333, 0.5, 0.2561], ["H", 0.5, 0.8333, 0.2561], ["H", 0.5, 0.3333, 0.2561], ["H", 0.6667, 0.6667, 0.2561], ["H", 0.8333, 0.0, 0.2561], ["H", 0.6667, 0.1667, 0.2561], ["H", 0.8333, 0.5, 0.2561], ["H", 0.0, 0.8333, 0.2561], ["H", 0.0, 0.3333, 0.2561], ["O", 0.8848, 0.631, 0.7822], ["Tb", 0.5035, 0.7065, 0.9281], ["O", 0.83, 0.4207, 0.8778], ["O", 0.2789, 0.5345, 0.7331], ["O", 0.0508, 0.3699, 0.9129], ["Tb", 0.7897, 0.3898, 0.7985], ["O", 0.4997, 0.4987, 0.7373], ["O", 0.1563, 0.8243, 0.9651], ["O", 0.5061, 0.5167, 0.6333], ["Tb", 0.8958, 0.0861, 0.7818], ["O", 0.0137, 0.8684, 0.8188], ["O", 0.9053, 0.8424, 0.7157], ["Tb", 0.3285, 0.9899, 0.6625], ["O", 0.3014, 0.635, 0.6329], ["Si", 0.9959, 0.7173, 0.8079], ["O", 0.0838, 0.1306, 0.9096], ["O", 0.9475, 0.6253, 0.6894], ["Si", 0.6528, 0.3337, 0.8668], ["Si", 0.0878, 0.0035, 0.9303], ["O", 0.3781, 0.8315, 0.8414], ["O", 0.3051, 0.5958, 0.8129], ["O", 0.4143, 0.5367, 0.6838], ["Tb", 0.8935, 0.6583, 0.7344], ["O", 0.785, 0.1551, 0.7455], ["Si", 0.5635, 0.5546, 0.667], ["O", 0.4162, 0.8305, 0.7809], ["O", 0.1337, 0.7883, 0.737], ["Tb", 0.0313, 0.8912, 0.87], ["O", 0.3092, 0.7995, 0.6898], ["O", 0.5344, 0.8273, 0.7234], ["O", 0.8006, 0.7356, 0.8658], ["O", 0.9063, 0.5874, 0.9251], ["Tb", 0.3773, 0.9179, 0.7373], ["O", 0.3395, 0.7464, 0.9039], ["Tb", 0.3234, 0.6257, 0.8646], ["O", 0.4771, 0.4983, 0.9651], ["O", 0.1837, 0.3383, 0.9672], ["Tb", 0.132, 0.6003, 0.7105], ["O", 0.9451, 0.4548, 0.7405], ["O", 0.6622, 0.8539, 0.9658], ["O", 0.1493, 0.8307, 0.6335], ["Tb", 0.804, 0.4348, 0.6629], ["O", 0.8393, 0.1698, 0.6314], ["Si", 0.6566, 0.6186, 0.881], ["O", 0.9149, 0.2861, 0.8045], ["Tb", 0.124, 0.364, 0.8232], ["O", 0.9134, 0.0521, 0.6753], ["Tb", 0.1457, 0.0241, 0.7286], ["Tb", 0.8425, 0.3551, 0.9302], ["Si", 0.3298, 0.3532, 0.9528], ["O", 0.5217, 0.648, 0.8808], ["O", 0.2085, 0.9754, 0.9145], ["O", 0.4026, 0.084, 0.7072], ["Tb", 0.5142, 0.7034, 0.7607], ["O", 0.009, 0.4921, 0.9644], ["O", 0.6366, 0.2971, 0.8328], ["Si", 0.1506, 0.4879, 0.6438], ["O", 0.3392, 0.2114, 0.9636], ["O", 0.6313, 0.9519, 0.9184], ["Tb", 0.1506, 0.1871, 0.663], ["O", 0.3149, 0.3857, 0.9191], ["O", 0.6673, 0.0089, 0.6784], ["O", 0.0028, 0.0029, 0.6304], ["O", 0.8221, 0.693, 0.9667], ["O", 0.7298, 0.3012, 0.7031], ["Si", 0.9769, 0.5573, 0.863], ["Si", 0.3568, 0.4584, 0.7167], ["O", 0.3358, 0.6719, 0.9633], ["O", 0.8087, 0.1463, 0.9629], ["O", 0.0873, 0.5048, 0.8544], ["O", 0.3181, 0.1699, 0.6339], ["O", 0.2031, 0.3501, 0.868], ["O", 0.6777, 0.329, 0.756], ["O", 0.5788, 0.1961, 0.8883], ["Si", 0.1521, 0.307, 0.9015], ["O", 0.1625, 0.7507, 0.8036], ["Si", 0.7831, 0.0322, 0.6535], ["O", 0.0678, 0.7102, 0.8798], ["Si", 0.8398, 0.688, 0.9323], ["O", 0.0436, 0.0183, 0.9637], ["O", 0.6914, 0.8829, 0.6322], ["Tb", 0.9348, 0.8174, 0.6662], ["O", 0.0096, 0.4921, 0.6302], ["Tb", 0.4903, 0.7898, 0.6722], ["O", 0.522, 0.0036, 0.9654], ["O", 0.6809, 0.6339, 0.9177], ["Si", 0.7944, 0.304, 0.7351], ["Si", 0.6602, 0.9987, 0.9512], ["O", 0.4796, 0.9663, 0.633], ["O", 0.8277, 0.6396, 0.6328], ["Tb", 0.2333, 0.062, 0.8077], ["Tb", 0.7852, 0.9662, 0.7194], ["O", 0.9386, 0.8537, 0.9195], ["O", 0.1442, 0.0014, 0.6813], ["O", 0.2833, 0.2852, 0.709], ["O", 0.6763, 0.7211, 0.6747], ["O", 0.6008, 0.4515, 0.8732], ["O", 0.112, 0.1709, 0.8068], ["O", 0.687, 0.3361, 0.9634], ["O", 0.0052, 0.0957, 0.7442], ["O", 0.7305, 0.8667, 0.7679], ["Tb", 0.5202, 0.3013, 0.7203], ["Tb", 0.3854, 0.9818, 0.883], ["O", 0.3129, 0.0682, 0.7643], ["O", 0.6539, 0.3112, 0.6307], ["O", 0.1144, 0.4445, 0.6768], ["O", 0.9162, 0.5847, 0.8322], ["Tb", 0.1517, 0.6801, 0.9336], ["Si", 0.318, 0.7572, 0.8093], ["O", 0.1621, 0.3515, 0.6292], ["O", 0.6065, 0.4438, 0.6811], ["O", 0.259, 0.0261, 0.8535]]}, "structure_after_r2scan": {"lattice_angstrom": [[9.228, 5.328, 0.0], [-9.228, 5.328, 0.0], [0.0, 0.0, 45.962]], "sites_fractional": [["Si", 0.9977, 0.4984, 0.5934], ["Si", 0.1614, 0.8323, 0.5982], ["Si", 1.0, 0.9977, 0.5954], ["Si", 0.1654, 0.3322, 0.5925], ["Si", 0.3292, 0.6627, 0.5955], ["Si", 0.3312, 0.1676, 0.598], ["Si", 0.5029, 0.5023, 0.5973], ["Si", 0.6722, 0.8405, 0.5962], ["Si", 0.4948, 0.9924, 0.5977], ["Si", 0.6604, 0.3247, 0.5961], ["Si", 0.8316, 0.6595, 0.5974], ["Si", 0.8318, 0.1656, 0.5949], ["C", 0.1657, 0.6672, 0.5825], ["C", 0.3311, 0.9995, 0.584], ["C", 0.1663, 0.166, 0.5821], ["C", 0.335, 0.4998, 0.5823], ["C", 0.4984, 0.8283, 0.5834], ["C", 0.4978, 0.3339, 0.5833], ["C", 0.6683, 0.6692, 0.584], ["C", 0.8353, 0.0018, 0.5816], ["C", 0.6624, 0.1595, 0.5825], ["C", 0.8296, 0.4944, 0.5822], ["C", 0.9963, 0.8287, 0.5827], ["C", 0.9978, 0.3318, 0.5811], ["Si", 0.1668, 0.6677, 0.5414], ["Si", 0.3329, 0.0002, 0.5424], ["Si", 0.167, 0.1662, 0.5412], ["Si", 0.3346, 0.5004, 0.5412], ["Si", 0.4995, 0.8322, 0.5418], ["Si", 0.4992, 0.3332, 0.542], ["Si", 0.6673, 0.6674, 0.5421], ["Si", 0.8335, 0.0, 0.5411], ["Si", 0.6653, 0.1648, 0.5416], ["Si", 0.8326, 0.4991, 0.5414], ["Si", 0.9992, 0.8321, 0.5419], ["Si", 0.9988, 0.3324, 0.5405], ["C", 0.1667, 0.5, 0.5279], ["C", 0.3333, 0.8333, 0.5279], ["C", 0.1667, 1.0, 0.5279], ["C", 0.3333, 0.3333, 0.5279], ["C", 0.5, 0.6667, 0.5279], ["C", 0.5, 0.1667, 0.5279], ["C", 0.6667, 0.5, 0.5279], ["C", 0.8333, 0.8333, 0.5279], ["C", 0.6667, 1.0, 0.5279], ["C", 0.8333, 0.3333, 0.5279], ["C", 0.0, 0.6667, 0.5279], ["C", 0.0, 0.1667, 0.5279], ["Si", 0.1667, 0.5, 0.4867], ["Si", 0.3333, 0.8333, 0.4867], ["Si", 0.1667, 1.0, 0.4867], ["Si", 0.3333, 0.3333, 0.4867], ["Si", 0.5, 0.6667, 0.4867], ["Si", 0.5, 0.1667, 0.4867], ["Si", 0.6667, 0.5, 0.4867], ["Si", 0.8333, 0.8333, 0.4867], ["Si", 0.6667, 1.0, 0.4867], ["Si", 0.8333, 0.3333, 0.4867], ["Si", 0.0, 0.6667, 0.4867], ["Si", 0.0, 0.1667, 0.4867], ["C", 0.1667, 0.6667, 0.473], ["C", 0.3333, 0.0, 0.473], ["C", 0.1667, 0.1667, 0.473], ["C", 0.3333, 0.5, 0.473], ["C", 0.5, 0.8333, 0.473], ["C", 0.5, 0.3333, 0.473], ["C", 0.6667, 0.6667, 0.473], ["C", 0.8333, 0.0, 0.473], ["C", 0.6667, 0.1667, 0.473], ["C", 0.8333, 0.5, 0.473], ["C", 0.0, 0.8333, 0.473], ["C", 0.0, 0.3333, 0.473], ["Si", 0.1667, 0.6667, 0.4319], ["Si", 0.3333, 0.0, 0.4319], ["Si", 0.1667, 0.1667, 0.4319], ["Si", 0.3333, 0.5, 0.4319], ["Si", 0.5, 0.8333, 0.4319], ["Si", 0.5, 0.3333, 0.4319], ["Si", 0.6667, 0.6667, 0.4319], ["Si", 0.8333, 0.0, 0.4319], ["Si", 0.6667, 0.1667, 0.4319], ["Si", 0.8333, 0.5, 0.4319], ["Si", 0.0, 0.8333, 0.4319], ["Si", 0.0, 0.3333, 0.4319], ["C", 1.0, 0.5, 0.4183], ["C", 0.1667, 0.8333, 0.4183], ["C", 0.0, 0.0, 0.4183], ["C", 0.1667, 0.3333, 0.4183], ["C", 0.3333, 0.6667, 0.4183], ["C", 0.3333, 0.1667, 0.4183], ["C", 0.5, 0.5, 0.4183], ["C", 0.6667, 0.8333, 0.4183], ["C", 0.5, 1.0, 0.4183], ["C", 0.6667, 0.3333, 0.4183], ["C", 0.8333, 0.6667, 0.4183], ["C", 0.8333, 0.1667, 0.4183], ["Si", 1.0, 0.5, 0.3771], ["Si", 0.1667, 0.8333, 0.3771], ["Si", 0.0, 0.0, 0.3771], ["Si", 0.1667, 0.3333, 0.3771], ["Si", 0.3333, 0.6667, 0.3771], ["Si", 0.3333, 0.1667, 0.3771], ["Si", 0.5, 0.5, 0.3771], ["Si", 0.6667, 0.8333, 0.3771], ["Si", 0.5, 1.0, 0.3771], ["Si", 0.6667, 0.3333, 0.3771], ["Si", 0.8333, 0.6667, 0.3771], ["Si", 0.8333, 0.1667, 0.3771], ["C", 0.1667, 0.6667, 0.3634], ["C", 0.3333, 0.0, 0.3634], ["C", 0.1667, 0.1667, 0.3634], ["C", 0.3333, 0.5, 0.3634], ["C", 0.5, 0.8333, 0.3634], ["C", 0.5, 0.3333, 0.3634], ["C", 0.6667, 0.6667, 0.3634], ["C", 0.8333, 0.0, 0.3634], ["C", 0.6667, 0.1667, 0.3634], ["C", 0.8333, 0.5, 0.3634], ["C", 0.0, 0.8333, 0.3634], ["C", 0.0, 0.3333, 0.3634], ["H", 0.1667, 0.6667, 0.3401], ["H", 0.3333, 0.0, 0.3401], ["H", 0.1667, 0.1667, 0.3401], ["H", 0.3333, 0.5, 0.3401], ["H", 0.5, 0.8333, 0.3401], ["H", 0.5, 0.3333, 0.3401], ["H", 0.6667, 0.6667, 0.3401], ["H", 0.8333, 0.0, 0.3401], ["H", 0.6667, 0.1667, 0.3401], ["H", 0.8333, 0.5, 0.3401], ["H", 0.0, 0.8333, 0.3401], ["H", 0.0, 0.3333, 0.3401], ["Si", 0.0017, 0.5005, 0.9993], ["Si", 0.1644, 0.8317, 0.0], ["Si", 0.0094, 0.0027, 0.9992], ["Si", 0.167, 0.3344, 0.0021], ["Si", 0.3328, 0.6678, 0.9992], ["Si", 0.3363, 0.1736, 0.9995], ["Si", 0.4987, 0.5019, 0.0013], ["Si", 0.6665, 0.8352, 0.002], ["Si", 0.5015, 0.0019, 0.0009], ["Si", 0.6714, 0.3358, 0.9981], ["Si", 0.8336, 0.6701, 0.0013], ["Si", 0.8313, 0.1653, 0.0002], ["C", 0.1674, 0.6667, 0.0136], ["C", 0.3339, 0.0034, 0.012], ["C", 0.1691, 0.1682, 0.0145], ["C", 0.3333, 0.5026, 0.0146], ["C", 0.4992, 0.834, 0.0143], ["C", 0.5041, 0.3366, 0.0131], ["C", 0.6649, 0.6678, 0.0139], ["C", 0.8384, 0.0014, 0.0126], ["C", 0.6679, 0.1683, 0.014], ["C", 0.8356, 0.503, 0.0131], ["C", 0.0008, 0.8353, 0.0142], ["C", 0.9979, 0.3315, 0.0131], ["Si", 0.1666, 0.6663, 0.0545], ["Si", 0.3335, 0.001, 0.0542], ["Si", 0.1671, 0.1664, 0.055], ["Si", 0.3333, 0.5009, 0.0551], ["Si", 0.4991, 0.8329, 0.055], ["Si", 0.5009, 0.3336, 0.0544], ["Si", 0.6657, 0.6664, 0.0552], ["Si", 0.8348, 0.0005, 0.0546], ["Si", 0.667, 0.1673, 0.0548], ["Si", 0.8339, 0.5005, 0.0543], ["Si", 0.0003, 0.8337, 0.0549], ["Si", 0.999, 0.3327, 0.0547], ["C", 0.1667, 0.5, 0.0684], ["C", 0.3333, 0.8333, 0.0684], ["C", 0.1667, 1.0, 0.0684], ["C", 0.3333, 0.3333, 0.0684], ["C", 0.5, 0.6667, 0.0684], ["C", 0.5, 0.1667, 0.0684], ["C", 0.6667, 0.5, 0.0684], ["C", 0.8333, 0.8333, 0.0684], ["C", 0.6667, 1.0, 0.0684], ["C", 0.8333, 0.3333, 0.0684], ["C", 0.0, 0.6667, 0.0684], ["C", 0.0, 0.1667, 0.0684], ["Si", 0.1667, 0.5, 0.1096], ["Si", 0.3333, 0.8333, 0.1096], ["Si", 0.1667, 1.0, 0.1096], ["Si", 0.3333, 0.3333, 0.1096], ["Si", 0.5, 0.6667, 0.1096], ["Si", 0.5, 0.1667, 0.1096], ["Si", 0.6667, 0.5, 0.1096], ["Si", 0.8333, 0.8333, 0.1096], ["Si", 0.6667, 1.0, 0.1096], ["Si", 0.8333, 0.3333, 0.1096], ["Si", 0.0, 0.6667, 0.1096], ["Si", 0.0, 0.1667, 0.1096], ["C", 0.1667, 0.6667, 0.1233], ["C", 0.3333, 0.0, 0.1233], ["C", 0.1667, 0.1667, 0.1233], ["C", 0.3333, 0.5, 0.1233], ["C", 0.5, 0.8333, 0.1233], ["C", 0.5, 0.3333, 0.1233], ["C", 0.6667, 0.6667, 0.1233], ["C", 0.8333, 0.0, 0.1233], ["C", 0.6667, 0.1667, 0.1233], ["C", 0.8333, 0.5, 0.1233], ["C", 0.0, 0.8333, 0.1233], ["C", 0.0, 0.3333, 0.1233], ["Si", 0.1667, 0.6667, 0.1644], ["Si", 0.3333, 0.0, 0.1644], ["Si", 0.1667, 0.1667, 0.1644], ["Si", 0.3333, 0.5, 0.1644], ["Si", 0.5, 0.8333, 0.1644], ["Si", 0.5, 0.3333, 0.1644], ["Si", 0.6667, 0.6667, 0.1644], ["Si", 0.8333, 0.0, 0.1644], ["Si", 0.6667, 0.1667, 0.1644], ["Si", 0.8333, 0.5, 0.1644], ["Si", 0.0, 0.8333, 0.1644], ["Si", 0.0, 0.3333, 0.1644], ["C", 1.0, 0.5, 0.1779], ["C", 0.1667, 0.8333, 0.1779], ["C", 0.0, 0.0, 0.1779], ["C", 0.1667, 0.3333, 0.1779], ["C", 0.3333, 0.6667, 0.1779], ["C", 0.3333, 0.1667, 0.1779], ["C", 0.5, 0.5, 0.1779], ["C", 0.6667, 0.8333, 0.1779], ["C", 0.5, 1.0, 0.1779], ["C", 0.6667, 0.3333, 0.1779], ["C", 0.8333, 0.6667, 0.1779], ["C", 0.8333, 0.1667, 0.1779], ["Si", 1.0, 0.5, 0.2191], ["Si", 0.1667, 0.8333, 0.2191], ["Si", 0.0, 0.0, 0.2191], ["Si", 0.1667, 0.3333, 0.2191], ["Si", 0.3333, 0.6667, 0.2191], ["Si", 0.3333, 0.1667, 0.2191], ["Si", 0.5, 0.5, 0.2191], ["Si", 0.6667, 0.8333, 0.2191], ["Si", 0.5, 1.0, 0.2191], ["Si", 0.6667, 0.3333, 0.2191], ["Si", 0.8333, 0.6667, 0.2191], ["Si", 0.8333, 0.1667, 0.2191], ["C", 0.1667, 0.6667, 0.2328], ["C", 0.3333, 0.0, 0.2328], ["C", 0.1667, 0.1667, 0.2328], ["C", 0.3333, 0.5, 0.2328], ["C", 0.5, 0.8333, 0.2328], ["C", 0.5, 0.3333, 0.2328], ["C", 0.6667, 0.6667, 0.2328], ["C", 0.8333, 0.0, 0.2328], ["C", 0.6667, 0.1667, 0.2328], ["C", 0.8333, 0.5, 0.2328], ["C", 0.0, 0.8333, 0.2328], ["C", 0.0, 0.3333, 0.2328], ["H", 0.1667, 0.6667, 0.2561], ["H", 0.3333, 0.0, 0.2561], ["H", 0.1667, 0.1667, 0.2561], ["H", 0.3333, 0.5, 0.2561], ["H", 0.5, 0.8333, 0.2561], ["H", 0.5, 0.3333, 0.2561], ["H", 0.6667, 0.6667, 0.2561], ["H", 0.8333, 0.0, 0.2561], ["H", 0.6667, 0.1667, 0.2561], ["H", 0.8333, 0.5, 0.2561], ["H", 0.0, 0.8333, 0.2561], ["H", 0.0, 0.3333, 0.2561], ["O", 0.8835, 0.6203, 0.7824], ["Tb", 0.5021, 0.7014, 0.9286], ["O", 0.8272, 0.412, 0.8784], ["O", 0.2795, 0.5273, 0.7333], ["O", 0.0474, 0.3551, 0.9124], ["Tb", 0.7863, 0.3783, 0.799], ["O", 0.5026, 0.4945, 0.737], ["O", 0.1519, 0.824, 0.9654], ["O", 0.507, 0.5174, 0.6332], ["Tb", 0.8945, 0.0762, 0.7814], ["O", 0.0234, 0.8577, 0.8189], ["O", 0.9098, 0.8406, 0.7152], ["Tb", 0.3315, 0.9901, 0.6621], ["O", 0.3017, 0.6337, 0.6327], ["Si", 0.9967, 0.7034, 0.808], ["O", 0.0873, 0.1189, 0.909], ["O", 0.9489, 0.6214, 0.6894], ["Si", 0.6505, 0.3255, 0.8677], ["Si", 0.087, 0.9928, 0.9309], ["O", 0.3732, 0.8188, 0.8416], ["O", 0.3117, 0.5854, 0.8132], ["O", 0.4158, 0.5314, 0.6838], ["Tb", 0.891, 0.6534, 0.7344], ["O", 0.7808, 0.1452, 0.7453], ["Si", 0.5658, 0.5516, 0.6668], ["O", 0.4159, 0.8219, 0.7814], ["O", 0.1311, 0.7822, 0.7374], ["Tb", 0.033, 0.8817, 0.8704], ["O", 0.3088, 0.7968, 0.6903], ["O", 0.5324, 0.818, 0.7233], ["O", 0.7986, 0.7283, 0.8655], ["O", 0.9027, 0.5808, 0.9248], ["Tb", 0.3776, 0.9117, 0.7375], ["O", 0.3396, 0.7405, 0.9044], ["Tb", 0.3153, 0.613, 0.8656], ["O", 0.4758, 0.4952, 0.9647], ["O", 0.1844, 0.3359, 0.9668], ["Tb", 0.1315, 0.5946, 0.7112], ["O", 0.9443, 0.4461, 0.7407], ["O", 0.6616, 0.8512, 0.9656], ["O", 0.15, 0.8295, 0.6333], ["Tb", 0.8068, 0.4295, 0.6625], ["O", 0.8383, 0.1671, 0.6313], ["Si", 0.6546, 0.6118, 0.881], ["O", 0.9143, 0.2769, 0.8042], ["Tb", 0.125, 0.3544, 0.8225], ["O", 0.9121, 0.0479, 0.6748], ["Tb", 0.1468, 0.0192, 0.7287], ["Tb", 0.8397, 0.3478, 0.9302], ["Si", 0.3295, 0.3487, 0.9526], ["O", 0.5198, 0.6413, 0.8806], ["O", 0.2054, 0.9596, 0.9152], ["O", 0.4001, 0.0792, 0.7076], ["Tb", 0.515, 0.6954, 0.7612], ["O", 0.0082, 0.4894, 0.9642], ["O", 0.6324, 0.2834, 0.8338], ["Si", 0.1518, 0.4863, 0.6435], ["O", 0.3382, 0.2069, 0.9634], ["O", 0.63, 0.9497, 0.9182], ["Tb", 0.1501, 0.1862, 0.6631], ["O", 0.3138, 0.3775, 0.9187], ["O", 0.6653, 0.004, 0.678], ["O", 0.0034, 0.0012, 0.6303], ["O", 0.8179, 0.6875, 0.9667], ["O", 0.7317, 0.2962, 0.7032], ["Si", 0.9738, 0.5454, 0.8632], ["Si", 0.3587, 0.4536, 0.7167], ["O", 0.3339, 0.6703, 0.9634], ["O", 0.807, 0.1429, 0.9628], ["O", 0.0797, 0.4886, 0.8538], ["O", 0.3173, 0.1687, 0.6336], ["O", 0.2006, 0.3367, 0.8677], ["O", 0.6759, 0.3194, 0.7562], ["O", 0.5797, 0.1916, 0.89], ["Si", 0.1508, 0.2946, 0.9013], ["O", 0.1562, 0.7209, 0.8032], ["Si", 0.7816, 0.0283, 0.6531], ["O", 0.0689, 0.698, 0.88], ["Si", 0.8362, 0.6805, 0.9326], ["O", 0.041, 0.0141, 0.9636], ["O", 0.691, 0.8796, 0.632], ["Tb", 0.9376, 0.8144, 0.6657], ["O", 0.0109, 0.4903, 0.6299], ["Tb", 0.4883, 0.7841, 0.6716], ["O", 0.5211, 0.0, 0.9653], ["O", 0.6787, 0.6272, 0.9176], ["Si", 0.7936, 0.2961, 0.7354], ["Si", 0.659, 0.9952, 0.9511], ["O", 0.4805, 0.9633, 0.6325], ["O", 0.8277, 0.6359, 0.6324], ["Tb", 0.2389, 0.0573, 0.8087], ["Tb", 0.7836, 0.9586, 0.7187], ["O", 0.9371, 0.8454, 0.9197], ["O", 0.1461, 0.0002, 0.6811], ["O", 0.285, 0.2811, 0.7089], ["O", 0.6781, 0.718, 0.6748], ["O", 0.5991, 0.4446, 0.8728], ["O", 0.1085, 0.1565, 0.8068], ["O", 0.6853, 0.3333, 0.9634], ["O", 0.0049, 0.094, 0.7433], ["O", 0.735, 0.8556, 0.7666], ["Tb", 0.5233, 0.2977, 0.7201], ["Tb", 0.3892, 0.9742, 0.8844], ["O", 0.3129, 0.0583, 0.7649], ["O", 0.6521, 0.3082, 0.6304], ["O", 0.1167, 0.4427, 0.6765], ["O", 0.9114, 0.5744, 0.8328], ["Tb", 0.1506, 0.6801, 0.934], ["Si", 0.3178, 0.7434, 0.8096], ["O", 0.1624, 0.3503, 0.6288], ["O", 0.6095, 0.4405, 0.6805], ["O", 0.2618, 0.0169, 0.8548]]}, "definitions": "The barrier for holes is the channel's valence edge less the insulator's, and that for electrons is the insulator's conduction edge less the channel's. By our own rule, the glass's valence edge passes over one filled level for every 20 anions, which in oxides usually puts it 0.2 to 0.7 eV under the highest, and with nitrogen can put it further. Its conduction edge passes over up to as many empty levels that are spread over fewer than ten atoms.", "run_times": ["r²SCAN and HSE06 on the channel's crystal in our DFT code (8 atoms): 8 s on 16 vCPUs (Intel Xeon).", "melt, quench and vibrations of the glass with PET-MAD, 6 runs (108 atoms): 1,714 to 2,424 s each on 4 vCPUs (AMD EPYC).", "r²SCAN relaxation of the glass in our DFT code, 6 runs (108 atoms): 284 to 584 s each on 16 vCPUs (Intel Xeon).", "levels of the glass in our DFT code, once with HSE06 and twice with dielectric-dependent PBE0, 6 runs (108 atoms): 328 to 396 s each on 16 vCPUs (Intel Xeon).", "melt and quench of the insulator on the channel with PET-MAD, 10 runs (280 atoms): 717 to 1,621 s each on 16 vCPUs (AMD EPYC, Intel Xeon).", "r²SCAN relaxation of the stack in our DFT code, 10 runs (376 atoms): 238 to 366 s each on 16 vCPUs (Intel Xeon)."]}